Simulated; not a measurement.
{"formula": "Ba3NiGe2O8", "space_group": "P-3m1", "property": "magnetic ordering temperature, exchange couplings and magnons", "method": {"name": "r²SCAN+U (U = 2.4 eV on Ni) fit to collinear orders' energies, with a classical Monte Carlo", "program": "The DFT code and UppASD 6.0.2", "known_error": "On oxides and fluorides with a U it was mostly too low, and came within a quarter of the measured ordering temperature for 7 of 9 in our first test but only 1 of 11 in a second, where it gave 0.1 to 2 times the measured one, and it was far too high for a ferromagnetic iodide."}, "notes": ["These values belong to the calculated collinear order, which may well not be the real one, and another order would have others.", "The couplings are from the energies of collinear orders, with the relaxed crystal held. 6 runs were made, in cells of up to 28 atoms. The k-meshes have 24 to 36 points.", "They are fitted to E = −Σ J e·e over pairs of unit vectors, so a positive J favours parallel spins. There are 3 couplings, out to 9.3 Å, which take in those of longer bonds. They have as many terms as there are energies, so nothing tests the fit.", "The model leaves out anisotropy, which can hold a collinear order against a small gain.", "The Curie–Weiss temperature is much rougher than an ordering temperature, and can have the wrong sign where couplings compete.", "A coupling's neighbours are the number of such pairs that an atom of its first site has, on average.", "With the same couplings, quantum spins S would have mean-field and Curie–Weiss temperatures (S + 1)/S times as large as these classical ones.", "With a U the couplings and magnons may still be too strong. Classical spins order too low, which can hide that in the temperature.", "The remaining notes are on the crystal's structure and ground state.", "In our tests on oxides of divalent Mn or Ni, the gap in r²SCAN with a U was mostly too narrow, by up to 1.8 eV.", "r²SCAN+U can choose the wrong magnetic order, or give one to a crystal that really has none."], "caution": "Some of these results are doubtful; see the notes after them.", "values": {"neel_temperature_K": null, "mean_field_temperature_K": null, "curie_weiss_temperature_K": -15, "model_keeps_the_order": false, "magnon_bandwidth_meV": null, "mean_spins_with_what_they_induce_μB": {"Ni": 2.0}, "chief_couplings": [{"pair": "Ni–Ni", "distance_Å": 5.71, "neighbours": 6, "spins": "67% opposed", "J_meV": -0.65}, {"pair": "Ni–Ni", "distance_Å": 7.38, "neighbours": 2, "spins": "parallel", "J_meV": 0.02}, {"pair": "Ni–Ni", "distance_Å": 9.33, "neighbours": 12, "spins": "67% opposed", "J_meV": 0.0}]}, "structure": {"cell": {"a": 5.706, "c": 7.383}, "sites": [["Ba", "1a", 0, 0, 0], ["Ba", "2d", "1/3", "2/3", 0.3414], ["Ni", "1b", 0, 0, 0.5], ["Ge", "2d", "1/3", "2/3", 0.7726], ["O", "2d", "1/3", "2/3", 0.0049], ["O", "6i", 0.1679, 0.8321, 0.6794]], "relaxed_in": "r²SCAN+U (U = 2.4 eV on Ni)", "starting_structure": "a calculated one from the Alexandria database"}, "ground_state": {"method": "r²SCAN+U", "program": "dft", "energy_above_hull_meV_per_atom": 31, "magnetic_order": "antiferromagnetic"}, "notes_on_the_results": {"notes": ["All of one atom's couplings add up to: Ni +1.35 meV. In such a sum each counts as positive where it favours this order. In the model, parallel spins lie 2.6 meV per spin above this order, with the structure held.", "Cooled in UppASD, the model ends in a spiral or canted state, 0.33 meV per spin below this order. That gain is 32.7% of the cooled state's energy. In that state the Ni–Ni pairs at 5.71 Å that are parallel in this order have a mean cosine of −0.50, and the Ni–Ni pairs at 5.71 Å that are opposed in this order have a mean cosine of −0.50.", "In a classical Monte Carlo (UppASD) the cooled state orders at 3.0 K, against 7.8 K in mean field. Since that state isn't the collinear order that was calculated, neither of its temperatures is given as a value. In one direction its order has next to no stiffness, since its layers or chains are hardly coupled or since couplings cancel, and a lone layer or chain of such spins never quite orders. So the Monte Carlo's figure is only an estimate: the temperature at which the order spreads across the finite sample that was simulated, or across one of its layers. Whether and where the real crystal orders would depend on its anisotropy and on quantum fluctuations, which are left out."]}, "run_times": {"this_property": ["r²SCAN+U single point, 4 runs (28 atoms, 24 k-points, spin-polarised): 11 to 12 s each on 16 vCPUs (AMD EPYC), summing to 47 s.", "r²SCAN+U single point, 2 runs (28 atoms, 36 k-points, spin-polarised): 19 to 21 s each on 4 vCPUs (AMD EPYC).", "UppASD, classical Heisenberg Monte Carlo temperature scan with the model's ground state (2 spins and 20 couplings per cell, supercells of some thousands of spins): 47 s on 16 vCPUs (AMD EPYC).", "Together these used 28 vCPU-minutes."]}}